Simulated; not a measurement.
{"title": "CH₃* + H* → CH₄(g), at two bonded surface atoms (Ga–CH₃ and P–H) on GaAs(110)", "sort": "recombinative desorption", "process": "epitaxy on GaAs from the vapour, or its doping, pretreatment or contamination", "equation": "CH₃* + H* → CH₄(g)", "surface": "GaAs(110): unreconstructed, and the face of cleavage rather than the usual one of growth. It is clean but for the reacting site. The site is two bonded surface atoms (Ga and P), of which the first bears CH₃ and the second H. In the equation, * marks a group on the surface.", "series": [{"series": "recombinative desorption, as the site's atoms change (reaction: CH₃* + H* → CH₄(g); crystal: GaAs; face: (110); cover of the other sites: none; site: two bonded surface atoms)", "what_changes": "the site's atoms", "here": "at two bonded surface atoms (Ga–CH₃ and P–H)"}, {"series": "recombinative desorption, as the reaction changes (crystal: GaAs; face: (110); cover of the other sites: none; site: two bonded surface atoms; site's atoms: Ga and P)", "what_changes": "the reaction", "here": "CH₃* + H* → CH₄(g), at two bonded surface atoms (Ga–CH₃ and P–H)"}], "method": {"slab": "The slab has 5 atomic layers, and was built at the bulk's r²SCAN+rVV10 lattice constants. Its lowest layer is held, as is the underside's ending of H. The top's reconstruction and cover were chosen, and weren't tested against others. For this record DFT relaxed all but the 24 held atoms of the slab's 77 (Ga₃₀As₂₉PCH₁₆), in a periodic cell of 11.98 by 11.30 Å at 90° (1.35 nm²) that is 25 Å high.", "dft": "Plane-wave PAW DFT in our DFT code, with a cutoff of 510 eV (around which the plane waves fade out), a 2×2 mesh of k-points shifted from Γ by 0.5 and 0.5 of a step, Gaussian smearing of 0.02 eV and a dipole correction. Each gas is one molecule in a box, at the same cutoff. Structures were converged on r²SCAN+rVV10's own forces, to 0.03 eV/Å unless a doubt says otherwise, by our optimiser, in which a learned potential only chooses the next point. Each energy is then a single point with a search for lower electronic states, magnetic ones included. The values in HSE06-D3(BJ), rev-vdW-DF2, RPBE and ωB97M-V are such single points on r²SCAN+rVV10's structures, and not those methods' own minima or saddles. RPBE has no dispersion term, so can put a state that dispersion binds, as it does a large adsorbed molecule, far too high.", "search": "Paths were searched with the potential PET-MAD (PET-MAD-S 1.6, learned from r²SCAN without spin), with D3(BJ) added. From 1 choice of reacting atoms it relaxed 95 poses with the bonds half made, tried to climb from 1 of them to saddles, and drove the bonds from 10 other starts, and found 10 paths, repeats included. 2 of the lowest paths were then tried in DFT. The record gives one that runs downhill from the gas if there is one, and otherwise the lowest, preferring those without side reactions. Each saddle has a negative curvature in DFT, and was followed down on both sides. A lower path, or another reaction altogether, may exist.", "zero_point_terms": "They are harmonic, from the vibrations of 11 atoms at and around the reacting bonds, with all the others held. Each is for r²SCAN+rVV10's own states, and needn't suit a method whose value is between others.", "warnings": "The optimiser's points go through the program's interface for dynamics, which can warn of a trajectory's energy whenever the search jumps to an unrelated structure. A real change of electronic state at a given structure shows against its single point, and is then listed as a doubt."}, "known_errors": ["This sort of step missed our check against measurements. Against 6 measured barriers to the desorption of H₂ from Si, Ge and diamond, and of HCl and HBr from Ge, with zero-point terms added and the lowest of our mechanisms for each, r²SCAN+rVV10 was off by 0.33 eV on average (15% of their mean size), and too high in 4. On the same structures the error was 0.34 eV (15%) in HSE06-D3(BJ), 0.43 eV (19%) in rev-vdW-DF2, 0.49 eV (21%) in RPBE. Of 8 differences over 0.3 eV between those cases, r²SCAN+rVV10 had the right sign in 8, and was off by 0.63 eV (39%) on average. Most of the references rest on desorption peaks with an assumed prefactor, and are uncertain by about 15%. The largest misses, on diamond, are each for one mechanism. ", "In 94 random steps of this kind, a second search with two to four times the tries found a path more than 0.1 eV lower, or one with no barrier, in 6, where barriers averaged 1.0 eV. Six slower ones hadn't ended, and neither search can find a mechanism that wasn't among its routes.", "On our structures, mostly of non-metals, VASP's single points repeated 133 of r²SCAN+rVV10's barriers to 0.008 eV on average (1% of their mean size), and 159 reaction energies to 0.012 eV (1%). A finer k-mesh moved such values by under 0.01 eV on average (under 1%), and by 0.17 eV at most.", "Energies are electronic ones, extrapolated to no smearing, with no zero-point, thermal or entropy terms and no spin–orbit coupling. They hold for this slab and coverage, and the slab's size wasn't varied for this case."], "doubts": ["Some of these results are doubtful; see the notes after them."], "reacting_bonds": {"site_and_mechanism": "the two groups join and leave", "bonds_to_form": ["C74–H73"], "bonds_to_break": ["Ga5–C74", "P2–H73"]}, "outcome": "One saddle was found on the path.", "values": [{"quantity": "barrier", "definition": "The energy of the saddle less that of the surface before the step. The path itself starts 0.61 eV above the latter, and no barrier between those two was calculated.", "eV": {"r²SCAN+rVV10": 1.85, "HSE06-D3(BJ)": 1.93, "rev-vdW-DF2": 1.78, "RPBE": 1.81, "ωB97M-V": 2.11}, "agreement": "The slab's 4 methods with dispersion span 0.33 eV, or 18% of r²SCAN+rVV10's value.", "zero_point_term_to_add_eV": {"r²SCAN+rVV10": -0.09}}, {"quantity": "reverse barrier", "definition": "The energy of the saddle less that of the path's end.", "eV": {"r²SCAN+rVV10": 1.85, "HSE06-D3(BJ)": 1.91, "rev-vdW-DF2": 1.86, "RPBE": 2.0, "ωB97M-V": 2.1}, "agreement": "The slab's 4 methods with dispersion span 0.25 eV, or 14% of r²SCAN+rVV10's value.", "zero_point_term_to_add_eV": {"r²SCAN+rVV10": -0.13}}, {"quantity": "reaction energy", "definition": "The energy of the products apart less that of the surface before the step. It's negative where the step releases energy. The surface after is the lowest of 2 relaxed forms.", "eV": {"r²SCAN+rVV10": 0.19, "HSE06-D3(BJ)": 0.25, "rev-vdW-DF2": 0.06, "RPBE": -0.33, "ωB97M-V": 0.24}, "agreement": "The slab's 4 methods with dispersion agree on the sign, and span 0.19 eV, or 100% of r²SCAN+rVV10's value. RPBE, without dispersion, has the opposite sign to r²SCAN+rVV10.", "zero_point_term_to_add_eV": {"r²SCAN+rVV10": 0.01}}, {"quantity": "reaction energy before anything leaves", "definition": "The energy of the path's end less that of the surface before the step.", "eV": {"r²SCAN+rVV10": 0.0, "HSE06-D3(BJ)": 0.02, "rev-vdW-DF2": -0.08, "RPBE": -0.2, "ωB97M-V": 0.02}, "agreement": "The slab's 4 methods with dispersion lie on both sides of zero, and span 0.10 eV.", "zero_point_term_to_add_eV": {"r²SCAN+rVV10": 0.04}}, {"quantity": "desorption energy of what leaves", "definition": "The energy of the products apart less that of the path's end. It includes the surface's relaxation afterwards, and no barrier to it was searched for.", "eV": {"r²SCAN+rVV10": 0.19, "HSE06-D3(BJ)": 0.23, "rev-vdW-DF2": 0.15, "RPBE": -0.14, "ωB97M-V": 0.22}, "agreement": "The slab's 4 methods with dispersion agree on the sign, and span 0.08 eV, or 42% of r²SCAN+rVV10's value. RPBE, without dispersion, has the opposite sign to r²SCAN+rVV10.", "zero_point_term_to_add_eV": {"r²SCAN+rVV10": -0.03}}], "rate_constants": {"about": "log₁₀ of rates in s⁻¹ over one saddle at one site, by harmonic transition-state theory. Each takes its method's energies, and r²SCAN+rVV10's quantum vibrations of the atoms that the zero-point terms cover, with those under 50 cm⁻¹ raised to that. The spread is that of the methods with dispersion. It isn't the whole error, since tunnelling, other paths, anharmonic motion and the other atoms' entropy are left out. None is given where a barrier is too low for the theory, or from a molecule that the method binds by under 3kT. They haven't been checked against measurements, and aren't rates of growth or etching.", "tables": [{"of": "From the surface before the step over the saddle.", "rates": [{"celsius": 400, "log10_per_second": {"r²SCAN+rVV10": -0.2, "HSE06-D3(BJ)": -0.8, "rev-vdW-DF2": 0.3, "RPBE": 0.1, "ωB97M-V": -2.2}, "spread_in_decades": 2.5}, {"celsius": 550, "log10_per_second": {"r²SCAN+rVV10": 2.3, "HSE06-D3(BJ)": 1.8, "rev-vdW-DF2": 2.7, "RPBE": 2.5, "ωB97M-V": 0.6}, "spread_in_decades": 2.1}, {"celsius": 700, "log10_per_second": {"r²SCAN+rVV10": 4.0, "HSE06-D3(BJ)": 3.5, "rev-vdW-DF2": 4.3, "RPBE": 4.2, "ωB97M-V": 2.6}, "spread_in_decades": 1.7}]}, {"of": "Backwards from the path's end over the saddle. The molecule can desorb instead, so this doesn't rank gases by how readily they react.", "rates": [{"celsius": 400, "log10_per_second": {"r²SCAN+rVV10": null, "HSE06-D3(BJ)": -2.3, "rev-vdW-DF2": null, "RPBE": null, "ωB97M-V": -3.7}}]}]}, "states": {"about": "All of these are r²SCAN+rVV10's, unless a key names another method. An atom's number is its place in the cell, and a bonded neighbour is any atom within about 1.3 times the sum of the covalent radii, which at a saddle can be a mere contact. Energies count from the surface before the step, with any arriving gas far away. An imaginary wavenumber is from DFT's curvature along a direction that the optimiser's model gave, so its size is a lower limit. Stiff vibrations are the harmonic ones above 1300 cm⁻¹, of the atoms around the reacting bonds alone. A slab's gap and edges are those of the whole thin slab at its k-points, surface states and underside included, so they aren't the material's own. Those points omit Γ, so they can overstate even the slab's gap, and serve only to compare states. Where a molecule has no bound empty level, its LUMO is a state of its box. The dipole is the whole cell's, and is positive where its positive end is on top.", "in_order": [{"state": "the surface before the step", "is": "a minimum", "energy_eV": 0.0, "lengths_Å": {"C74–H73": 3.87, "Ga5–C74": 1.97, "P2–H73": 1.42}, "stiff_vibrations_per_cm": [1445, 1447, 2386, 3023, 3110, 3117], "bonded_neighbours_Å": {"P2": "H73 1.42, Ga4 2.36, Ga14 2.38, Ga5 2.48", "Ga5": "C74 1.97, As3 2.47, As17 2.47, P2 2.48", "H73": "P2 1.42", "C74": "H75 1.09, H77 1.09, H76 1.09, Ga5 1.97"}, "bader_charges_e": {"P2": -0.12, "Ga5": 0.96, "H73": -0.49, "C74": -0.39}, "gap_eV": {"r²SCAN+rVV10": 1.77, "HSE06-D3(BJ)": 2.16}, "band_edges_from_the_vacuum_eV": {"r²SCAN+rVV10": {"highest_filled": -5.35, "lowest_empty": -3.58}, "HSE06-D3(BJ)": {"highest_filled": -5.54, "lowest_empty": -3.37}}, "dipole_e_Å": -0.03}, {"state": "the path's start", "is": "a minimum", "energy_eV": 0.61, "lengths_Å": {"C74–H73": 3.89, "Ga5–C74": 1.96, "P2–H73": 1.42}}, {"state": "the saddle", "is": "a saddle", "energy_eV": 1.85, "lengths_Å": {"C74–H73": 1.57, "Ga5–C74": 2.13, "P2–H73": 1.72}, "angles_deg": {"Ga5–C74–H73": 53, "P2–H73–C74": 172}, "imaginary_wavenumber_per_cm": 1179, "stiff_vibrations_per_cm": [1420, 1437, 1496, 2993, 3076, 3136], "bonded_neighbours_Å": {"P2": "H73 1.72, Ga4 2.32, Ga14 2.36, Ga5 2.68", "Ga5": "H73 1.73, C74 2.13, As17 2.40, As3 2.41, P2 2.68", "H73": "P2 1.72, Ga5 1.73", "C74": "H76 1.09, H75 1.09, H77 1.10, Ga5 2.13"}, "bader_charges_e": {"P2": -0.74, "Ga5": 0.89, "H73": 0.05, "C74": -0.4}, "gap_eV": {"r²SCAN+rVV10": 1.78, "HSE06-D3(BJ)": 2.17}, "dipole_e_Å": -0.02}, {"state": "the path's end", "is": "a minimum", "energy_eV": 0.0, "lengths_Å": {"C74–H73": 1.09, "Ga5–C74": 3.2, "P2–H73": 3.22}, "bonded_neighbours_Å": {"P2": "Ga4 2.33, Ga5 2.33, Ga14 2.36", "Ga5": "P2 2.33, As17 2.41, As3 2.43", "H73": "C74 1.09", "C74": "H76 1.09, H75 1.09, H73 1.09, H77 1.09"}, "bader_charges_e": {"P2": -0.81, "Ga5": 0.76, "H73": -0.01, "C74": -0.02}, "gap_eV": {"r²SCAN+rVV10": 1.73, "HSE06-D3(BJ)": 2.12}, "dipole_e_Å": -0.04}, {"state": "the surface after the step", "is": "a minimum", "bonded_neighbours_Å": {"P2": "Ga5 2.33, Ga4 2.33, Ga14 2.37", "Ga5": "P2 2.33, As17 2.41, As3 2.43"}, "bader_charges_e": {"P2": -0.81, "Ga5": 0.73}, "gap_eV": {"r²SCAN+rVV10": 1.72, "HSE06-D3(BJ)": 2.1}, "band_edges_from_the_vacuum_eV": {"r²SCAN+rVV10": {"highest_filled": -5.49, "lowest_empty": -3.77}, "HSE06-D3(BJ)": {"highest_filled": -5.66, "lowest_empty": -3.56}}, "dipole_e_Å": -0.13}, {"state": "the leaving gas", "is": "a molecule of CH₄", "lengths_Å": {"C74–H73": 1.09}, "bonded_neighbours_Å": {"H73": "C74 1.09", "C74": "H76 1.09, H75 1.09, H73 1.09, H77 1.09"}, "bader_charges_e": {"H73": -0.01, "C74": 0.02}, "homo_lumo_gap_eV": {"r²SCAN+rVV10": 9.74, "HSE06-D3(BJ)": 10.18}}]}, "structures": {"about": "Positions in Å of the reacting groups and the atoms that hold them, with the vacuum along +z. The slab is periodic in its plane, so two bonded atoms may be printed a cell apart. The minima and saddles are r²SCAN+rVV10's.", "the path's start": "P2 4.00 1.53 14.93; As3 7.99 1.11 15.51; Ga4 1.81 2.38 14.81; Ga5 6.22 2.79 15.42; Ga14 3.98 -0.12 13.22; As17 6.05 4.14 13.33; H73 4.17 2.44 13.86; C74 5.88 3.75 17.09; H75 4.94 4.29 17.05; H76 5.85 3.02 17.91; H77 6.69 4.45 17.28", "the saddle": "P2 3.92 1.14 15.39; As3 7.99 1.10 15.49; Ga4 1.98 2.29 14.81; Ga5 6.15 2.58 15.03; Ga14 4.03 -0.01 13.33; As17 5.97 4.16 13.22; H73 4.77 2.46 16.07; C74 5.61 3.53 16.86; H75 4.68 4.09 16.95; H76 5.77 2.90 17.73; H77 6.42 4.26 16.79", "the path's end": "P2 3.99 1.18 15.35; As3 7.97 1.15 15.49; Ga4 2.03 2.31 14.80; Ga5 5.95 2.32 14.82; Ga14 3.99 -0.05 13.33; As17 5.99 4.17 13.26; H73 5.01 3.45 17.39; C74 5.96 3.93 17.59; H75 5.81 4.73 18.31; H76 6.67 3.20 17.97; H77 6.35 4.38 16.67"}, "notes_on_the_results": {"doubts": ["The path's start lies 0.61 eV above the surface before the step. No path up to it was converged, so a higher saddle may lie there."]}, "run_times": ["relaxations with the learned potential PET-MAD and D3(BJ) (77 atoms): 54 s on 8 vCPUs (AMD EPYC).", "search for the step's paths with the learned potential PET-MAD and D3(BJ) (77 atoms): 710 s on 16 vCPUs (AMD EPYC).", "r²SCAN+rVV10 relaxation in our DFT code, with the learned potential PET-MAD choosing the steps, 3 runs (72 to 77 atoms): 73 to 136 s each on 16 vCPUs (AMD EPYC, Intel Xeon).", "r²SCAN+rVV10 single point in our DFT code, with a search for lower electronic states, 7 runs (72 to 77 atoms): 106 to 399 s each on 16 vCPUs (AMD EPYC, AMD EPYC 9755, Intel Xeon).", "r²SCAN+rVV10 search for saddles and their ends in our DFT code, with the learned potential PET-MAD choosing the steps (77 atoms): 902 s on 16 vCPUs (AMD EPYC).", "r²SCAN+rVV10 relaxation of a molecule in our DFT code, with the learned potential PET-MAD choosing the steps (5 atoms): 21 s on 8 vCPUs (AMD EPYC).", "r²SCAN+rVV10 single point of a molecule in our DFT code, with a search for lower electronic states (5 atoms): 18 s on 8 vCPUs (AMD EPYC).", "rev-vdW-DF2 single point of a molecule in our DFT code, with a search for lower electronic states (5 atoms): 13 s on 8 vCPUs (AMD EPYC).", "RPBE single point of a molecule in our DFT code, with a search for lower electronic states (5 atoms): 9 s on 8 vCPUs (AMD EPYC).", "HSE06-D3(BJ) single point of a molecule in our DFT code, with a search for lower electronic states (5 atoms): 17 s on 8 vCPUs (AMD EPYC).", "ωB97M-V single point of a molecule in our DFT code, with a search for lower electronic states (5 atoms): 39 s on 8 vCPUs (AMD EPYC).", "rev-vdW-DF2 single point in our DFT code, with a search for lower electronic states (77 atoms): 81 s on 16 vCPUs (AMD EPYC).", "RPBE single point in our DFT code, with a search for lower electronic states (77 atoms): 94 s on 16 vCPUs (AMD EPYC).", "HSE06-D3(BJ) single point in our DFT code, with a search for lower electronic states (77 atoms): 37 s on one H100.", "ωB97M-V single point in our DFT code, with a search for lower electronic states (77 atoms): 3,690 s on 16 vCPUs (AMD EPYC 9755).", "rev-vdW-DF2 single points on 3 structures in our DFT code, with a search for lower electronic states (77 atoms): 420 s on 16 vCPUs (AMD EPYC 9755).", "RPBE single points on 3 structures in our DFT code, with a search for lower electronic states (77 atoms): 251 s on 16 vCPUs (AMD EPYC).", "HSE06-D3(BJ) single points on 3 structures in our DFT code, with a search for lower electronic states (77 atoms): 2,754 s on 16 vCPUs (AMD EPYC).", "ωB97M-V single points on 3 structures in our DFT code, with a search for lower electronic states (77 atoms): 13,491 s on 16 vCPUs (Intel Xeon).", "r²SCAN+rVV10 force constants by finite differences in our DFT code, 4 runs (72 to 77 atoms): 514 to 1,455 s each on 16 vCPUs (AMD EPYC, Intel Xeon 6975P-C).", "r²SCAN+rVV10 force constants by finite differences in our DFT code (5 atoms): 69 s on 8 vCPUs (AMD EPYC)."]}